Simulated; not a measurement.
{"formula": "Ba2Ge", "space_group": "Pnma", "property": "point defect", "of": {"defect": "Na on Ba's site", "site": ["Ba", "4c", 0.1466, 0.25, 0.5846]}, "method": {"name": "r²SCAN supercell at one k-point, searched from several starting structures in PBEsol, corrected for its size, and set against HSE06's band edges", "program": "VASP 6.6.1, with our DFT code for the band edges and the permittivity, and pydefect 0.10.1 for the correction", "known_error": "Twenty-four acceptors' levels were 0.26 eV from measured ones on average, and mostly too deep; formation energies were 0.5 eV off for Schottky and Frenkel pairs, nearly all in halides, and a like calculation of neutral oxygen vacancies was 0.8 eV off."}, "notes": ["Only the nearest neighbours are listed, so longer bonds may be left out."], "caution": "Some of these results are doubtful; see the notes after them.", "values": {"host_band_gap_eV": 0.31, "stable_charges": [0, -1], "transition_levels": [{"charges": "0/-1", "above_valence_band_eV": 0.01, "below_conduction_band_eV": 0.31, "kind": "shallow acceptor"}], "formation_energy_with_fermi_level_at_valence_band_top_eV": {"0": 0.41, "-1": 0.42}, "formation_energy_with_fermi_level_in_mid_gap_eV": 0.27, "growth_for_these_energies": {"favours_the_defect": "most", "chemical_potentials_from_elements_at_0_K_eV": {"Na": 0.0, "Ba": -0.48}, "in_equilibrium_with": ["elemental Na", "solid BaGe from the Materials Project"]}}, "structure": {"cell": {"a": 8.485, "b": 5.443, "c": 10.143}, "sites": [["Ba", "4c", 0.0173, 0.25, 0.1716], ["Ba", "4c", 0.1466, 0.25, 0.5846], ["Ge", "4c", 0.2491, 0.25, 0.9017]], "relaxed_in": "r²SCAN", "starting_structure": "a measured one from the Crystallography Open Database"}, "ground_state": {"method": "r²SCAN", "program": "our DFT code", "energy_above_hull_meV_per_atom": 0, "magnetic_order": "none"}, "notes_on_the_results": {"notes": ["Charges from +1 to −1 were calculated, in a supercell of 48 atoms whose images lie 13.2 Å apart. There, at one mean-value k-point, away from Γ, VASP relaxed nine defect structures with PBEsol, and then, with r²SCAN, the best at each charge that the defect held. A relaxation stops, often at its first step in the second functional, once it is predicted to gain under 4 meV more in the first or 8 meV in the second, and that gain is counted. One that runs out of steps may have up to 50 meV left. The size correction (after Kumagai and Oba) uses a static permittivity of 25 to 38 by axis, from our DFT code's perturbation theory with r²SCAN. That functional gives this crystal a direct gap of only 0.19 eV, so the permittivity is a rough one, from a coarse k-mesh that avoids the points of high symmetry. Of two sites it is on the one that is lowest at a charge of −1, by 0.07 eV in PBEsol. Its other charges were started only there, and on another site its levels may differ.", "Aligned by the mean electrostatic potential, HSE06's valence-band top lies 0.15 eV below r²SCAN's, and its conduction-band bottom 0.01 eV above r²SCAN's, whose gap is 0.15 eV with the supercell's settings. Unless it is said below, a deep level stays put while those edges move, so its depth changes by that edge's shift.", "The level (0/−1) is shallow: no deeper state of its hole was found by a search that began in PBEsol, and a hydrogen-like model with a calculated band mass of 0.43 free-electron masses binds it by under 0.01 eV.", "At a charge of −1, it has 4 Ge at 3.30 to 3.41 Å and 7 Ba at 3.79 to 3.93 Å, where Ba had 4 Ge at 3.33 to 3.41 Å and 6 Ba at 3.93 to 4.08 Å.", "The remaining notes are on the crystal's structure and ground state.", "In r²SCAN, a gap as narrow as this crystal's is often half the real one, or less."]}, "run_times": {"this_property": ["Our DFT code, r²SCAN single point, 2 runs (12 atoms): 12 s (24 k-points) and 19 s (90 k-points) on 4 vCPUs (AMD EPYC).", "Our DFT code, HSE06 single point with band energies, 2 runs (12 atoms, 32 k-points): 1.9 min (bands at 2 k-points) and 2.0 min (bands at 4 k-points) on 32 vCPUs (AMD EPYC).", "Our DFT code, r²SCAN single point with band energies (12 atoms, 54 k-points, bands at 4 k-points): 17 s on 4 vCPUs (AMD EPYC).", "Our DFT code, r²SCAN DFPT permittivity and Born charges with their ground state (12 atoms, 24 k-points): 3.1 min on 16 vCPUs (AMD EPYC).", "Our DFT code, r²SCAN DFPT Γ-point phonons with their ground state (12 atoms, 24 k-points): 9.8 min on 16 vCPUs (AMD EPYC).", "pydefect, finite-size charge corrections, 8 runs: 2 to 3 s each on 4 vCPUs (AMD EPYC), summing to 18 s.", "Its runs, timed or not, include those on the perfect crystal, and any on an element, but not those behind its hull of competing phases."]}}